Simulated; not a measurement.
{"series": "Adatoms on W(110) with Ni in a quarter of its top layer", "what_changes": "the adatom", "about": "These values are gathered from the members' own records, and the series may have further members that aren't given here. A pair of members is compared in the methods that have both. The methods disagree on it if two put it in opposite orders, each by more than any stated margin, and it's otherwise too close to tell if one is within that margin. Signs are counted likewise. A percentage is null where the mean size is within the margin. Agreement between methods doesn't show that they're right.", "quantities": [{"quantity": "barrier for hopping, in the easiest direction, in eV", "methods_and_checks": ["Plane-wave PAW in the DFT code. Sites and paths were searched on a learned potential that was corrected to each member's first method, and were converged in every semilocal one, while any hybrid's values are single points. A barrier for hopping is the highest saddle on the lowest route that was found from the adatom's lowest site to a copy of it, less that site's energy. On flat faces, mostly of metals, r²SCAN+rVV10's barriers have a median error of 26% against 87 measurements, which misses our mark of 20%. No strained, capped, alloyed or partly covered metal was among them."], "members": [{"member": "Cu", "r²SCAN+rVV10": 0.561, "PBEsol": 0.548, "RPBE": 0.378}, {"member": "Mo", "r²SCAN+rVV10": 1.276, "PBEsol": 1.27, "RPBE": 1.083}, {"member": "Ru", "r²SCAN+rVV10": 0.924, "PBEsol": 0.951, "RPBE": 0.903}, {"member": "W", "r²SCAN+rVV10": 1.564, "PBEsol": 1.539, "RPBE": 1.347}], "agreement": {"margin": 0.02, "all methods": {"on_each_member's_sign": {"agree": 4, "disagree": 0}, "on_each_pair's_order": {"agree": 6, "disagree": 0}}, "PBEsol against r²SCAN+rVV10": {"on_each_member's_sign": {"agree": 4, "disagree": 0}, "on_each_pair's_order": {"agree": 6, "disagree": 0}, "mean_difference": -0.00425, "mean_absolute_difference_as_percent_of_the_mean_size": 1.6, "mean_absolute_difference_in_changes_between_members_as_percent_of_their_mean_size": 4.8}, "RPBE against r²SCAN+rVV10": {"on_each_member's_sign": {"agree": 4, "disagree": 0}, "on_each_pair's_order": {"agree": 6, "disagree": 0}, "mean_difference": -0.154, "mean_absolute_difference_as_percent_of_the_mean_size": 14.2, "mean_absolute_difference_in_changes_between_members_as_percent_of_their_mean_size": 17.8}}}, {"quantity": "adsorption energy, in eV", "methods_and_checks": ["Plane-wave PAW in the DFT code. Sites and paths were searched on a learned potential that was corrected to each member's first method, and were converged in every semilocal one, while any hybrid's values are single points. An adsorption energy is from the clean slab and the free atom, and is negative where the atom binds. Against 26 measured adsorption energies of metal atoms, nearly all on metals, r²SCAN+rVV10's median error is 26% (0.53 eV; always guessing the measured median gives 15%), and it binds too strongly in 21. That misses our mark of 10%."], "members": [{"member": "Cu", "r²SCAN+rVV10": -4.105, "PBEsol": -4.052, "RPBE": -3.17}, {"member": "Mo", "r²SCAN+rVV10": -5.412, "PBEsol": -6.418, "RPBE": -5.102}, {"member": "Ru", "r²SCAN+rVV10": -6.621, "PBEsol": -7.569, "RPBE": -6.149}, {"member": "W", "r²SCAN+rVV10": -7.152, "PBEsol": -7.92, "RPBE": -6.565}], "agreement": {"margin": 0.02, "all methods": {"on_each_member's_sign": {"agree": 4, "disagree": 0}, "on_each_pair's_order": {"agree": 6, "disagree": 0}}, "PBEsol against r²SCAN+rVV10": {"on_each_member's_sign": {"agree": 4, "disagree": 0}, "on_each_pair's_order": {"agree": 6, "disagree": 0}, "mean_difference": -0.667, "mean_absolute_difference_as_percent_of_the_mean_size": 11.9, "mean_absolute_difference_in_changes_between_members_as_percent_of_their_mean_size": 32.4}, "RPBE against r²SCAN+rVV10": {"on_each_member's_sign": {"agree": 4, "disagree": 0}, "on_each_pair's_order": {"agree": 6, "disagree": 0}, "mean_difference": 0.576, "mean_absolute_difference_as_percent_of_the_mean_size": 9.9, "mean_absolute_difference_in_changes_between_members_as_percent_of_their_mean_size": 19.2}}}, {"quantity": "barrier for exchange with a surface atom, in eV", "methods_and_checks": ["Plane-wave PAW in the DFT code. Sites and paths were searched on a learned potential that was corrected to each member's first method, and were converged in every semilocal one, while any hybrid's values are single points. In an exchange the adatom takes a surface atom's place, and that atom becomes the adatom. On flat faces, mostly of metals, r²SCAN+rVV10's barriers have a median error of 26% against 87 measurements, which misses our mark of 20%. No strained, capped, alloyed or partly covered metal was among them."], "members": [{"member": "Mo", "r²SCAN+rVV10": 1.588, "PBEsol": 1.424, "RPBE": 1.328}, {"member": "Ru", "r²SCAN+rVV10": 1.316, "PBEsol": 1.202, "RPBE": 1.298}, {"member": "W", "r²SCAN+rVV10": 1.634, "PBEsol": 1.458, "RPBE": 1.367}], "agreement": {"margin": 0.02, "all methods": {"on_each_member's_sign": {"agree": 3, "disagree": 0}, "on_each_pair's_order": {"agree": 3, "disagree": 0}}, "PBEsol against r²SCAN+rVV10": {"on_each_member's_sign": {"agree": 3, "disagree": 0}, "on_each_pair's_order": {"agree": 3, "disagree": 0}, "mean_difference": -0.151, "mean_absolute_difference_as_percent_of_the_mean_size": 10.0, "mean_absolute_difference_in_changes_between_members_as_percent_of_their_mean_size": 19.5}, "RPBE against r²SCAN+rVV10": {"on_each_member's_sign": {"agree": 3, "disagree": 0}, "on_each_pair's_order": {"agree": 3, "disagree": 0}, "mean_difference": -0.182, "mean_absolute_difference_as_percent_of_the_mean_size": 12.0, "mean_absolute_difference_in_changes_between_members_as_percent_of_their_mean_size": 78.3}}}]}